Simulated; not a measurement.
{"formula": "BiCuOSe", "space_group": "P4/nmm", "property": "point defect", "of": {"defect": "Bi on Cu's site"}, "method": {"name": "r²SCAN supercell at one k-point, searched from several starting structures in PBEsol, relaxed in VASP, given its energies by single points in our DFT code, corrected for its size, and set against HSE06's band edges", "program": "VASP 6.6.1 for the supercells' structures, with our DFT code for their energies, our DFT code for the band edges and the permittivity, and pydefect 0.10.1 for the correction", "known_error": "This sort of defect wasn't checked systematically, but donors' levels deeper than 0.1 eV were 0.4 eV from measured ones on average, and anion vacancies' 0.6 eV; formation energies were 0.5 eV off for Schottky and Frenkel pairs, nearly all in halides, and a like calculation of neutral oxygen vacancies was 0.8 eV off. All those tests but the oxygen vacancies' had VASP's energies for the supercells, and not our DFT code's. The cells weren't relaxed again in our DFT code, which would usually change the energies only slightly."}, "notes": ["Charges from +4 to +2 were calculated, in a supercell of 64 atoms whose images lie 11.1 Å apart. There, at one mean-value k-point, away from Γ, VASP relaxed ten defect structures with PBEsol, and then, with r²SCAN, the best at each charge that the defect held. A relaxation stops, often at its first step in the second functional, once it is predicted to gain under 4 meV more in the first or 8 meV in the second, and that gain is counted. One that runs out of steps may have up to 50 meV left. The size correction (after Kumagai and Oba) uses a static permittivity of 40 to 136 by axis.", "O₂ is taken as no richer than at 1000 K and 1 bar, and all else is at 0 K.", "Only the nearest neighbours are listed, so longer bonds may be left out.", "The remaining notes are on the crystal's structure and ground state.", "The ground state's two gaps alone don't show whether spin–orbit coupling has inverted the bands.", "r²SCAN puts Cu's and Ag's filled d levels too high, so such a compound's gap is typically 0.6 to 1.1 eV too narrow, and can close.", "With spin–orbit coupling a gap in r²SCAN is usually too narrow, unless the bands are inverted, so it needn't be nearer the real one than the gap without."], "caution": "Some of these results are doubtful; see the notes after them.", "values": {"host_band_gap_eV": 1.13, "stable_charges": [2, 1, 0], "further_charges_may_be_stable": true, "transition_levels": [{"charges": "+2/+1", "above_valence_band_eV": 1.13, "below_conduction_band_eV": 0.0, "kind": "shallow donor"}, {"charges": "+1/0", "above_valence_band_eV": 1.13, "below_conduction_band_eV": 0.0, "kind": "shallow donor"}], "formation_energy_with_fermi_level_at_valence_band_top_eV": {"+2": 1.05, "+1": 2.17, "0": 3.31}, "formation_energy_with_fermi_level_in_mid_gap_eV": 2.18, "growth_for_these_energies": {"favours_the_defect": "most", "chemical_potentials_from_elements_at_0_K_eV": {"Bi": -0.26, "Cu": 0.0}, "in_equilibrium_with": ["elemental Cu", "solid Bi₂O₂Se from the Materials Project", "solid Bi₂Se₃ from the Materials Project"]}, "opposite_growth": {"chemical_potentials_from_elements_at_0_K_eV": {"Bi": -0.96, "Cu": -0.13}, "in_equilibrium_with": ["solid Cu₃Se₂ from the Materials Project", "solid Bi₂O₂Se from the Materials Project", "solid Bi₂CuO₄ from the Materials Project"], "adds_to_formation_energy_eV": 0.57}}, "structure": {"origin_choice": 2, "cell": {"a": 3.916, "c": 9.035}, "sites": [["Bi", "2c", 0.25, 0.25, 0.3612], ["Cu", "2a", 0.75, 0.25, 0], ["O", "2b", 0.75, 0.25, 0.5], ["Se", "2c", 0.25, 0.25, 0.8276]], "relaxed_in": "r²SCAN", "starting_structure": "a calculated one from the Materials Project"}, "ground_state": {"method": "r²SCAN", "program": "our DFT code", "energy_above_hull_meV_per_atom": 0, "magnetic_order": "none"}, "notes_on_the_results": {"notes": ["Aligned by the mean electrostatic potential, HSE06's valence-band top lies 0.55 eV below r²SCAN's, and its conduction-band bottom 0.05 eV above r²SCAN's, whose gap is 0.54 eV with the supercell's settings. These values leave out spin–orbit coupling, which narrows the ground state's gap by 0.35 eV. Unless it is said below, a deep level stays put while those edges move, so its depth changes by that edge's shift.", "The formation energies and levels are from single points in our DFT code with r²SCAN, at the same k-point, on the structures that VASP relaxed: the perfect cell's and the defect's at a charge of +2. The elements' energies are our DFT code's too, as the chemical potentials are. The structures, the spins, the orbitals that decide which states count and the band masses are VASP's. So are r²SCAN's own gap and band edges above.", "The level (+2/+1) is shallow: no supercell had that charge, and a hydrogen-like model with a calculated band mass of 0.3 free-electron masses binds it by under 0.01 eV. The level (+1/0) is shallow: no supercell had that charge, and a hydrogen-like model with a calculated band mass of 0.3 free-electron masses binds it by under 0.01 eV.", "At a charge of +2, it has 4 Se at 2.76 Å and 4 Cu at 2.95 Å, where Cu had 4 Se at 2.50 Å and 4 Cu at 2.77 Å.", "No run was made at a charge of +1 and 0, so a deeper state there isn't ruled out. No run was made at a negative charge, since the search stops where PBEsol shows no level of the defect's own for more electrons, so such a state isn't ruled out."]}, "run_times": {"this_property": ["Our DFT code, r²SCAN single point (8 atoms, 64 k-points): 7 s on 4 vCPUs (Intel Xeon).", "Our DFT code, r²SCAN single point, 3 runs: from 6 s (8 atoms, 256 k-points) to 49 s (64 atoms, 1 k-point) on 4 vCPUs (Intel Xeon), summing to 91 s.", "Our DFT code, HSE06 single point with band energies (8 atoms, 147 k-points, bands at 6 k-points): 1.7 min on 16 vCPUs (Intel Xeon).", "Our DFT code, r²SCAN single point with band energies (8 atoms, 128 k-points, bands at 4 k-points): 8 s on 4 vCPUs (Intel Xeon).", "Our DFT code, r²SCAN DFPT Γ-point phonons, permittivity and Born charges with their ground state (8 atoms, 256 k-points, 1,014-point k-mesh for the density and further k-points of its own for the field's response): 2.1 min on 4 vCPUs (AMD EPYC 9R45).", "Our DFT code, r²SCAN DFPT Γ-point phonons with their ground state (8 atoms, 1,152 k-points): 6 s on one H100 GPU.", "pydefect, finite-size charge corrections, 11 runs: 1 to 3 s each on 4 vCPUs (AMD EPYC), summing to 30 s.", "Its runs, timed or not, include those on the perfect crystal, and any on an element, but not those behind its hull of competing phases."]}}